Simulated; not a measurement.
{"formula": "Cu5Al2Si", "space_group": "Pbam", "property": "electric field gradients and quadrupole couplings", "method": {"name": "r²SCAN", "program": "dft", "known_error": "In our tests on 74 crystals, 83 quadrupole couplings of various elements lay typically 10% from the measured ones, and within 25% four times in five, though small ones can be far off."}, "notes": ["The gradients are for atoms at rest. Vzz is the tensor's principal value of largest size. A coupling is the size of eQVzz/h, for the isotope's tabulated quadrupole moment Q (Stone, IAEA, INDC(NDS)-0833, 2021). A site's number counts its element's sites in the structure's order."], "caution": "Some of these results are doubtful; see the notes after them.", "values": {"sites": {"Cu1": {"Vzz_1e21_V_per_m2": -2.31, "asymmetry": 0.85, "Vzz_axis": "at 66° to its shortest bond (to Al)", "isotope": "63Cu", "quadrupole_coupling_size_MHz": 12.3, "highest_NQR_line_MHz": 6.86}, "Cu2": {"Vzz_1e21_V_per_m2": -1.68, "asymmetry": 0.2, "Vzz_axis": "at 73° to its shortest bond (to Si)", "isotope": "63Cu", "quadrupole_coupling_size_MHz": 8.92, "highest_NQR_line_MHz": 4.49}, "Cu3": {"Vzz_1e21_V_per_m2": -1.0, "asymmetry": 0.51, "Vzz_axis": "along c", "isotope": "63Cu", "quadrupole_coupling_size_MHz": 5.32, "highest_NQR_line_MHz": 2.77}, "Al": {"Vzz_1e21_V_per_m2": -0.51, "asymmetry": 0.86, "isotope": "27Al", "quadrupole_coupling_size_MHz": 1.8, "highest_NQR_line_MHz": 0.487}, "Si": {"Vzz_1e21_V_per_m2": 1.57, "asymmetry": 0.27}}}, "structure": {"cell": {"a": 5.196, "b": 10.288, "c": 3.683}, "sites": [["Cu", "2a", 0, 0, 0], ["Cu", "4g", 0.0098, 0.2571, 0], ["Cu", "4h", 0.2366, 0.6185, 0.5], ["Al", "4h", 0.2288, 0.8661, 0.5], ["Si", "2c", 0, 0.5, 0]], "relaxed_in": "r²SCAN", "starting_structure": "a calculated one from the Alexandria database"}, "ground_state": {"method": "r²SCAN", "program": "dft", "energy_above_hull_meV_per_atom": 77, "magnetic_order": "none"}, "notes_on_the_results": {"notes": ["At Cu2, a coarser mesh of k-points changes the gradient by 7%.", "At Cu3, a coarser mesh of k-points changes the gradient by 9%.", "By Löwdin's projections, Cu1's d orbitals hold 9.72 electrons, and dxy + dx²−y² − (dxz + dyz)/2 − dz² is −0.04, with z along the axis of Vzz; Cu2's d orbitals hold 9.74 electrons, and dxy + dx²−y² − (dxz + dyz)/2 − dz² is −0.03, with z along the axis of Vzz; Cu3's d orbitals hold 9.72 electrons, and dxy + dx²−y² − (dxz + dyz)/2 − dz² is −0.02, with z along the axis of Vzz. These counts move charge from anions to cations, so they compare only between sites with like neighbours, and to about 0.03 electron. A positive imbalance makes Vzz more positive, but uneven p orbitals, which aren't counted, often outweigh it.", "At Al and Si, a coarser mesh of k-points may change the gradient by up to a quarter, or by 0.04 × 10²¹ V/m² where it is small.", "Where the asymmetry is near 1, Vzz's sign and axis say little."]}, "run_times": {"this_property": ["r²SCAN single point with electric field gradients, 2 runs (16 atoms): 22 s (440 k-points) and 36 s (936 k-points) on 16 vCPUs (Intel Xeon).", "r²SCAN single point (16 atoms, 440 k-points): 20 s on 16 vCPUs (Intel Xeon).", "Together these used 21 vCPU-minutes."]}}